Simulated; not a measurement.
{"formula": "Mo4CrSi3", "space_group": "I4/mcm", "property": "surface energy and work function", "of": {"face": "(1 1 0)", "terminations": ["2 Si, with 2 Mo at 1.00 Å beneath it as cut", "2 Mo, with Si at 0.20 Å beneath it as cut"]}, "method": {"name": "r²SCAN on a slab", "program": "dft", "known_error": "In our r²SCAN tests on four faces of Fe and Ni, work functions were 0.25 to 1.0 eV too low, and Fe's mean surface energy matched measurement; other magnets' are untested."}, "notes": ["The slab was started in the crystal's magnetic order, and no other was tried at the face.", "The surface stress is rough: in our test on one face of a metal, it went from 0.8 to 1.9 N/m with the mesh and the thickness.", "The moments are sizes, for each element's outermost atoms, however deep those lie. Each is within a sphere whose radius is about 0.4 of its atom's shortest bond, so a change in that bond at the face changes the value by that alone.", "The cut breaks 36.8 Mo–Si (2.56 to 2.59 Å) and 24.5 Mo–Mo (3.12 to 3.25 Å) bonds per nm², for the two new faces together.", "The slab's two sides differ, so its energy and stress are their means, and any pair of numbers is in the order of the terminations.", "The slab is bare and stoichiometric. A learned potential (PET-OMat) chose its cut and starting positions, from which r²SCAN relaxed it, with its middle held. A reconstruction may have been missed, and no other thickness was tried.", "The remaining notes are on the crystal's structure and ground state.", "r²SCAN can give a metal moments that are too large, or that the real one lacks, and can choose the wrong order."], "values": {"mean_surface_energy_J_per_m2": 2.5, "work_function_eV": [4.82, 4.37], "mean_tensile_surface_stress_averaged_over_directions_N_per_m": 3.3, "outer_atoms_move_out_from_slab_middle_A": [{"Si": -0.03}, {"Mo": -0.19}], "moment_within_spheres_of_topmost_atoms_μB": [{"Cr": 2.2}, {"Cr": 2.09}], "their_moment_within_spheres_in_the_crystal_μB": [{"Cr": 2.17}, {"Cr": 2.17}]}, "structure": {"cell": {"a": 9.6, "c": 4.805}, "sites": [["Mo", "16k", 0.0792, 0.2259, 0], ["Cr", "4b", 0, 0.5, 0.25], ["Si", "4a", 0, 0, 0.25], ["Si", "8h", 0.1617, 0.6617, 0]], "relaxed_in": "r²SCAN", "starting_structure": "a guess, made by putting other elements into another crystal's structure, and relaxing or resizing it with learned potentials", "slab": {"atoms": 32, "thickness_A": 13.6, "surface_cell": {"a": 4.81, "b": 7.2, "gamma": 70.5}}}, "ground_state": {"method": "r²SCAN", "program": "dft", "energy_above_hull_meV_per_atom": 0, "magnetic_order": "antiferromagnetic"}, "notes_on_the_results": {"notes": ["Another cut of this face gives 2.46 J/m²."]}, "run_times": {"this_property": ["The learned potential PET-OMat, first guess at the structure, which DFT may not use (32 atoms): 13 s on 4 vCPUs (AMD EPYC).", "The learned potential PET-OMat, screening and relaxations of candidate slabs, 4 runs: from 50 s (at most 96 atoms, 1 face) to 2.7 min (at most 96 atoms, 5 faces) on 16 vCPUs (AMD EPYC), summing to 5.7 min.", "r²SCAN relaxation in a fixed cell, 4 runs (spin-polarised, cell with vacuum): from 80 s (32 atoms, 64 k-points, 5 steps) to 6.0 min (96 atoms, 16 k-points, 5 steps) on 16 vCPUs, summing to 14 min.", "r²SCAN single point, 8 runs (spin-polarised): from 2.2 min (32 atoms, 720 k-points) to 6.6 min (96 atoms, 36 k-points, cell with vacuum) on 16 vCPUs, summing to 29 min.", "Together these used 13 vCPU-hours.", "These runs were for 4 cuts of its faces together."]}}